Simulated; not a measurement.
{"formula": "FePdSb6", "space_group": "C2/m", "property": "relaxed structure and formation energy", "method": {"name": "r²SCAN", "program": "dft", "known_error": "On compounds other than oxides and halides in our tests, it missed measured formation enthalpies by 0.06 eV per atom and volumes by 1.6% on average. Its competing phases and elements may have used any of our builds. Put on one zero, their energies agreed within 0.13 meV per atom in nine of ten, but about one magnetic run in fifty ended in another state."}, "notes": ["A learned potential took the relaxation's first steps, and DFT finished it. No distortion of lower symmetry was looked for, except any that an order of spins or orbitals brings, so the crystal may be unstable against one.", "The values with spin–orbit coupling rest on a further run, with no atom moved. All the others leave it out.", "The hull is built from a list of measured and predicted phases of these elements, in the same method. Most of those were relaxed by a learned potential and then loosely by DFT, which in a few left the potential's cell as it was.", "In our tests the cohesive energies of 22 transition metals missed by 0.4 eV per atom on average, and a compound carries its elements' errors in proportion.", "A label such as Sb1 counts that element's sites, in the structure's order.", "Our list of phases has no other structure of this formula, so none was compared.", "The relaxed crystal is itself among the listed phases, one from the Materials Project.", "r²SCAN puts the magnetic metals Cr, Fe and Co too low in energy beside many of their compounds, so one that has been made can seem unstable, most of all where that element is among its competing phases. In our tests, the formation energies of CoSb, Co₂P, Zr₂Co, HfCo₂, FeGe, FeSi and Cr₃Si lay about 0.1 to 0.2 eV per atom above measured ones, but those of Pt's alloys with Cr or Fe (CrPt₃, FePt, FePt₃ and Fe₃Pt) lay about as far below."], "caution": "Some of these results are doubtful; see the notes after them.", "values": {"formation_energy_eV_per_atom": -0.138, "energy_above_hull_meV_per_atom": 0, "cohesive_energy_eV_per_atom": 3.14, "band_gap_eV": 0.0, "states_at_fermi_level_per_eV_per_atom": 0.003, "unenhanced_sommerfeld_coefficient_mJ_per_K2_per_mol_of_atoms": 0.007, "density_g_per_cm3": 7.51, "volume_Å3_per_atom": 24.69, "magnetic_order": "none", "formation_energy_with_spin_orbit_eV_per_atom": -0.134, "band_gap_with_spin_orbit_eV": 0.0, "states_at_fermi_level_with_spin_orbit_per_eV_per_atom": 0.003, "dimensions_of_bonding": 3, "is_polar": false, "nearest_neighbours_Å": {"Fe–Sb": 2.52, "Pd–Sb": 2.65}, "neighbours": {"Fe": "6 Sb (4 at 2.52 and 2 at 2.55 Å) [octahedron, angles 84 to 96°]", "Pd": "6 Sb (2 at 2.65, 2 at 2.68 and 2 at 2.69 Å) [octahedron, angles 82 to 98°]", "Sb1": "2 Pd at 2.65 Å and 2 Sb at 2.88 and 3.00 Å", "Sb2": "2 Fe at 2.55 Å (129° apart) and 2 Sb at 2.88 and 3.00 Å", "Sb3": "1 Fe at 2.52 Å, 1 Pd at 2.69 Å and 2 Sb at 2.88 and 2.99 Å", "Sb4": "1 Fe at 2.52 Å, 1 Pd at 2.68 Å and 2 Sb at 2.88 and 2.99 Å"}, "lowest_mixture_of_other_formulas": [{"formula": "Sb", "share_of_atoms": 0.5}, {"formula": "PdSb2", "space_group": "Pa-3", "share_of_atoms": 0.375, "formation_energy_eV_per_atom": -0.344, "structure_is_from": "the Materials Project"}, {"formula": "Fe", "share_of_atoms": 0.125}], "energy_above_that_mixture_meV_per_atom": -9}, "structure": {"cell": {"a": 13.046, "b": 9.224, "c": 9.251, "beta": 134.79}, "sites": [["Fe", "4e", 0.25, 0.25, 0], ["Pd", "4f", 0.25, 0.25, 0.5], ["Sb", "4i", 0.1506, 0, 0.3021], ["Sb", "4i", 0.1738, 0, 0.0145], ["Sb", "8j", 0.0098, 0.3436, 0.8483], ["Sb", "8j", 0.1553, 0.1622, 0.6657]], "relaxed_in": "r²SCAN", "before_relaxation": {"source": "a calculated one from the Materials Project", "space_group": "C2/m", "cell": {"a": 13.044, "b": 9.215, "c": 9.248, "beta": 134.8}, "sites": [["Fe", "4e", 0.25, 0.25, 0], ["Pd", "4f", 0.25, 0.25, 0.5], ["Sb", "4i", 0.1503, 0, 0.3016], ["Sb", "4i", 0.1746, 0, 0.0147], ["Sb", "8j", 0.01, 0.3433, 0.8482], ["Sb", "8j", 0.1555, 0.1626, 0.6658]]}}, "notes_on_the_results": {"notes": ["The states at the Fermi level are averaged over about 0.1 eV. The mesh of k-points doesn't resolve so few, so they and the Sommerfeld coefficient are only rough.", "The formation energy is relative to ferromagnetic bcc Fe, fcc Pd (ferromagnetic in r²SCAN, unlike the real metal; the moments lower that metal by about 10 meV per Pd atom) and rhombohedral Sb.", "No lower state came from starting with parallel or opposed spins.", "It has no gap, as the valence and conduction bands overlap, by at least 0.07 eV.", "With spin–orbit coupling it has no gap, as the valence and conduction bands overlap by at least 0.04 eV. Without it there is none, as they overlap by at least 0.07 eV. The two overlaps come from different k-points, so a change in them needn't all be the coupling's.", "Its bands, in r²SCAN, touch or overlap only slightly, and that functional can close a real gap."]}, "run_times": {"relaxation_and_ground_state": ["The learned potential PET-OMat, first guess at the structure, which DFT may not use (16 atoms): 7 s on 4 vCPUs (AMD EPYC).", "r²SCAN single point, 21 runs: from 10 s (16 atoms, 36 k-points, light settings) to 7.0 min (16 atoms, 72 k-points, spin-polarised, light settings) on 4 vCPUs, summing to 29 min.", "r²SCAN relaxation (16 atoms, 60 k-points, 5 steps): 54 s on 4 vCPUs (Intel Xeon 6975P-C).", "r²SCAN relaxation (32 atoms, 54 k-points, spin-polarised, 7 steps): 8 s on one H100 GPU.", "r²SCAN relaxation, 3 runs (spin-polarised): from 65 s (16 atoms, 105 k-points, 8 steps) to 3.2 min (32 atoms, 54 k-points, 7 steps) on 16 vCPUs, summing to 5.6 min.", "r²SCAN single point with band energies, 4 runs (16 atoms, 4×4×4 k-mesh): from 21 s (bands at 16 k-points) to 68 s (bands at 78 k-points) on 4 vCPUs, summing to 2.8 min.", "r²SCAN single point with density of states (16 atoms, 60 k-points, 480-point k-mesh for the density of states): 3.5 min on 4 vCPUs (Intel Xeon 6975P-C).", "r²SCAN+SOC single point with density of states (16 atoms, 60 k-points, 480-point k-mesh for the density of states): 16 min on 16 vCPUs (Intel Xeon).", "r²SCAN+SOC single point with band energies (16 atoms, 60 k-points, bands at 11 k-points): 29 s on 16 vCPUs (Intel Xeon).", "Together these used 8.2 vCPU-hours and 8 s of an H100."]}}